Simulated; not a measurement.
{"fragment": "SiH4", "formula": "SiH4", "covered_by": "iPr-dad*, 1 in the cell, or 0.6 a nm²", "abbreviations": {"iPr-dad": "1,4-diisopropyl-1,4-diazabutadiene, C8H16N2"}, "face": "CoSi(100)", "about": "Part of a network of reactions for the thermal atomic layer deposition of CoSi on itself. The slab was cut from the crystal at rev-vdW-DF2's lattice (a = 4.419 Å), and is 7.5 Å thick, with its lowest 50% of atoms held and Co and Si outermost. In rev-vdW-DF2 it had the lowest surface energy, by only 1 to 3%, of 29 endings of 6 low-index faces that aren't polar, each in its smallest cell, at chemical potentials midway between those of the film's equilibria with its two neighbouring solids. In rev-vdW-DF2's tests of this slab with Cl, CO and an adatom, a finer k-mesh than the energies' moved an energy of adsorption by up to 0.008 eV (0.5%), a wider cell (where the site was the same) by 0.005 eV (0.3%), and more held layers by 0.01 eV (0.7%), where the percentages are of those energies' mean size. The clean slab has no moment in rev-vdW-DF2, but r²SCAN+rVV10 has a magnetic state that is 20 meV an atom lower, which isn't used.", "method": "Plane-wave PAW DFT in our DFT code. rev-vdW-DF2 made the structures and vibrations, from starts that learned potentials proposed, and r²SCAN+rVV10, optB88-vdW and RPBE are single points on those structures. optB88-vdW is close kin to rev-vdW-DF2, so their agreement shows little. RPBE has no dispersion, so it binds large fragments too weakly, to the slab and to each other. A star marks what is adsorbed. Energies are electronic, with no zero-point energy unless they say so. PET-MAD ran with D3 dispersion. The slab is Co64Si64, with its lowest 64 atoms held, in a cell of 1.56 nm² by 25 Å, with a dipole correction. Its k-mesh is 2×2 shifted for structures and 2×2 shifted for energies, which are extrapolated from a Gaussian smearing of 0.2 eV. Each energy had a search for lower electronic states. rev-vdW-DF2's also tested for a magnet, and the other methods have spin only where it found one. In a bond or a structure the slab's atoms are marked (s) and the layer's (l), and z is from the slab's highest atom under the layer alone. Atoms count as bonded within 1.22 times the sum of their covalent radii plus 0.1 Å, and hollows of different stacking aren't told apart. Wavenumbers are with the slab held still, so by the reduced mass the stretch of a bond to one of its atoms is too low, by up to about half where that atom is much the lighter. The layer is held still too, so the stretch of a heavy atom's bond to one of its light atoms can be several times too low. The layer's copies are spectators, and whatever the equation names is added to them. Every structure has that same count, which stay whole on the slab but are arranged anew, and its energy is taken against the layer alone, as its own search arranged it, which needn't be the lowest way. What is added can squeeze the spectators into the rest of a small cell, which can cost more than on a wide face at this coverage. Only a metal atom that is added, bare or in a complex, may bond to spectators, and not if one of its ligands is their like. Any other bond to one counts as another species, and so as another step. Whether such a layer would form, or last at a process's temperature, isn't tested here.", "the_layer_alone_in_rev-vdW-DF2": {"copies_by_their_bonds": {"C to 1 Co; C to 1 Co and 1 Si; N to 1 Co and 1 Si; N to 1 Si": 1}}, "known_errors": ["Against 9 binding energies of H, O and small molecules on Ru, Rh and Ir, derived from measurements, the mean absolute error was 0.33 eV (29% of the mean size) in rev-vdW-DF2, 0.49 (43%) in r²SCAN+rVV10, 0.33 (29%) in optB88-vdW and 0.29 (25%) in RPBE. In rev-vdW-DF2, all of them were too strong. RPBE's error is mostly that of NH₃ and two alkanes, which it binds too weakly or not at all. In rev-vdW-DF2, 7 differences between them of over 0.2 eV (0.61 on average) were 25% off, and 100% had the right sign. So rev-vdW-DF2 missed our pass mark (0.2 eV and 25%, with differences under 50% off and 85% right in sign). Trends between faces are barely tested. No measured case had a halogen, a precursor or a large ligand, or was on Mo or a compound.", "That check is of clean faces. Among spectators only two values were checked, water's binding among O on Ru and CO's barrier to burning among O on Rh (with 0.44 of a layer, against the measured 0.5), and the mean absolute error was 0.18 eV (20% of the mean size) in rev-vdW-DF2, 0.33 (37%) in r²SCAN+rVV10, 0.18 (21%) in optB88-vdW and 0.27 (30%) in RPBE. These are too few for a pass.", "A lower arrangement may exist. A fragment that is no step's reactant has seldom had such a start.", "Of 161 random states and tops on covered faces, a search twice as long from another seed found one lower by over 0.1 eV for 29 (18%), by 1.12 eV at most, and only a higher one for 25. It found one for 1 of the 2 that had none.", "In 14 random cases with no spin in the narrower cells, VASP's r²SCAN+rVV10 gave the saddles' heights over their two ends within 0.008 eV of this program's on average (1.0% of their mean size), and 0.04 eV at worst."], "search": "The learned potential PET-MAD relaxed 56 starts, and then 32 changes to the lowest. The starts brought the free molecule down onto the layer or into a hole in it, or took its poses from the clean face, so a lower form may lie behind a barrier. Some were set aside, as it broke up (5 starts). Another learned potential relaxed the lowest again. DFT relaxed 5 of the proposed structures.", "reaction": "SiH4(g) → SiH4*", "its_energy_eV": {"covered": {"rev-vdW-DF2": -1.21, "r²SCAN+rVV10": -1.41, "optB88-vdW": -1.16, "RPBE": -0.59, "range": "0.82 eV, 75% of their mean size (0.25 eV without RPBE)", "signs": "agree"}}, "entrance": "PET-MAD pressed the molecule through the layer onto the slab and lifted it off in several ways, and DFT relaxed only the highest point of the lowest one or two, with the height of its centre held and springs that keep its bonds from stretching far, which can raise it. A point whose layer then moved by over 0.8 Å is passed over, so the easiest way in may be lower. It lay 6.0 Å from the slab, and at -0.10 eV against the free molecule in rev-vdW-DF2. So no clear barrier over the gas was seen, but the potential may hide one further in. The layer moved by up to 0.3 Å in that relaxation, so a point further in may lie higher.", "in_rev-vdW-DF2": {"bonded": "Si to 1 Co; H to 1 Co", "bonds_to_the_slab_Å": {"Si1–Co(s)": [2.31], "H4–Co(s)": [1.51]}, "own_bonds_Å": {"Si1–H2": 1.5, "Si1–H3": 1.5, "Si1–H4": 1.86, "Si1–H5": 1.51}, "bader_charge_e": -0.09, "bader_charges_e": {"Si1": 2.15, "H2": -0.66, "H3": -0.66, "H4": -0.27, "H5": -0.65}, "work_function_eV": {"the_layer_alone": 3.91, "with_it": 4.1}, "moment_of_the_cell_μB": {"the_layer_alone": 0.19, "with_it": 0.23}, "wavenumbers_cm-1": "78 87 171 262 441 517 580 767 891 920 927 1875 2018 2072 2086", "to_the_nearest_spectators_Å": ["Si1–H(l) 3.23"], "structure_Å": "Si1 0.00 0.00 2.22; H2 -0.78 1.08 2.91; H3 1.14 -0.32 3.15; H4 1.08 1.19 1.28; H5 -0.90 -1.21 2.29; Co(s) 0.55 0.52 0.04; H(l) 1.84 -2.63 2.60"}, "notes": ["So that value says nothing of the layer's effect, and isn't given."], "doubts": ["Some of these results are doubtful; see the notes after them."], "notes_on_the_results": {"doubts": ["SiH4* has a moment, but r²SCAN+rVV10 would make the whole slab a magnet. So that method ran without spin, and its energy includes rev-vdW-DF2's change with spin, of -0.00 eV.", "In rev-vdW-DF2 1 of 5 starts of SiH4* didn't stay as they were. The lowest of those became SiH3* + H*, 0.04 eV above the given state, which may be short-lived.", "The layer alone has a moment, but r²SCAN+rVV10 would make the whole slab a magnet. So that method ran without spin, and its energy includes rev-vdW-DF2's change with spin, of -0.00 eV."]}, "run_times": ["a search for a fragment's layers with the learned potential PET-MAD (284 atoms): 8,229 s on 16 vCPUs (AMD EPYC).", "anneals by molecular dynamics, and relaxations with a learned potential, and not DFT (154 atoms): 117 s on one shared H100.", "relaxations with a learned potential, and not DFT, 2 runs (154 to 159 atoms): 1 to 3 s each on one shared H100.", "rev-vdW-DF2 relaxation of a slab in our DFT code, 10 runs (154 to 159 atoms): 255 to 916 s each on 16 vCPUs (AMD EPYC, Intel Xeon).", "rev-vdW-DF2 single point on a slab in our DFT code, with a search for lower electronic states, 8 runs (154 to 159 atoms): 75 to 3,207 s each on 16 vCPUs (AMD EPYC, Intel Xeon).", "a search for a fragment's poses with the learned potential PET-MAD (133 atoms): 581 s on 16 vCPUs (AMD EPYC).", "a search for a fragment's poses among spectators with the learned potential PET-MAD (159 atoms): 1,125 s on 16 vCPUs (AMD EPYC).", "r²SCAN+rVV10 single point on a slab in our DFT code, with a search for lower electronic states, 4 runs (154 to 159 atoms): 317 to 752 s each on 16 vCPUs (AMD EPYC, Intel Xeon).", "optB88-vdW single point on a slab in our DFT code, with a search for lower electronic states, 4 runs (154 to 159 atoms): 1,013 to 2,105 s each on 16 vCPUs (AMD EPYC, Intel Xeon).", "RPBE single point on a slab in our DFT code, with a search for lower electronic states, 4 runs (154 to 159 atoms): 948 to 1,697 s each on 16 vCPUs (AMD EPYC, Intel Xeon).", "rev-vdW-DF2 force constants of an adsorbate by finite differences in our DFT code (159 atoms): 1,067 s on 16 vCPUs (AMD EPYC).", "rev-vdW-DF2 relaxation with a molecule's height held in our DFT code, with the learned potential PET-MAD choosing the steps, 2 runs (159 atoms): 168 to 170 s each on 16 vCPUs (AMD EPYC)."]}